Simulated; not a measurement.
{"formula": "CaZnGe2O6", "space_group": "C2/c", "property": "band gap", "method": {"name": "HSE06, without phonons or spin–orbit coupling, but for the values that name the coupling", "program": "dft", "known_error": "In our tests on crystals other than halides to which it gave 4 to 6 eV, HSE06 missed 14 measured band gaps by 0.4 eV on average, nearly always too narrow, and 28 edges of absorption by as much, either way."}, "notes": ["Coordinates of k are in the reciprocal axes of the conventional cell.", "The remaining notes are on the crystal's structure and ground state.", "A crystal with this formula and space group has been made, but this one began from another, predicted structure, and needn't have the same arrangement of atoms."], "values": {"band_gap_eV": 4.88, "gap_type": "direct", "valence_top_at": "Γ", "conduction_bottom_at": "Γ", "least_direct_gap_eV": 4.88, "band_gap_with_spin_orbit_eV": 4.88}, "structure": {"cell": {"a": 10.105, "b": 9.946, "c": 5.667, "beta": 110.44}, "sites": [["Ca", "4e", 0, 0.1075, 0.25], ["Zn", "4e", 0, 0.7719, 0.25], ["Ge", "8f", 0.1907, 0.4185, 0.2034], ["O", "8f", 0.1127, 0.2657, 0.0893], ["O", "8f", 0.1245, 0.0842, 0.6749], ["O", "8f", 0.1369, 0.459, 0.4619]], "relaxed_in": "r²SCAN", "starting_structure": "a calculated one from the Alexandria database"}, "ground_state": {"method": "r²SCAN", "program": "dft", "energy_above_hull_meV_per_atom": 35, "band_gap_eV": 3.66, "magnetic_order": "none"}, "notes_on_the_results": {"notes": ["The valence bands are as high at a point near k = (0, 0.75, 0), to within 0.01 eV.", "Spin–orbit coupling doesn't change the gap in r²SCAN on this structure, and so is taken not to change HSE06's.", "The remaining notes are on the crystal's structure and ground state.", "Another structure of this formula, a measured one (COD 2014615) in space group C2/c too but with its atoms arranged differently, lies 25 meV per atom below the crystal."]}, "run_times": {"this_property": ["HSE06 single point with band energies (20 atoms, 24 k-points, bands at 6 k-points): 20 s on 16 vCPUs (AMD EPYC).", "r²SCAN+SOC single point with band energies (20 atoms, 36 k-points, with a search for the band edges over many further k-points): 14 s on 16 vCPUs (AMD EPYC).", "Together these used 9.1 vCPU-minutes.", "Of these, the runs added for a study of the band edges with spin–orbit coupling (methods run: r²SCAN+SOC) used 3.7 vCPU-minutes.", "A calculation may also rest on runs that weren't added for it."]}}